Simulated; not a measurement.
{"formula": "La2PdIn", "space_group": "P4/mmm", "property": "electric field gradients and quadrupole couplings", "method": {"name": "r²SCAN", "program": "our DFT code", "known_error": "In our tests on 74 crystals, 83 quadrupole couplings of various elements lay typically 10% from the measured ones, and within 25% four times in five, though small ones can be far off."}, "notes": ["The gradients are for atoms at rest. Vzz is the tensor's principal value of largest size. A coupling is the size of eQVzz/h, for the isotope's tabulated quadrupole moment Q (Stone, IAEA, INDC(NDS)-0833, 2021).", "Spin–orbit coupling is left out, which can move the gradients at and beside In. In our tests it moved some heavy elements' by next to nothing, and Bi's in Bi₂Se₃ by over half.", "The gradient at Pd is what is left of large parts that cancel. In our repeats of gradients over 0.3 × 10²¹ V/m² that passed our other checks, our DFT code's and VASP's sizes differed by over a quarter at 3 of 36 sites of Pd and 12 of 55 of Pt."], "caution": "Some of these results are doubtful; see the notes after them.", "values": {"sites": {"La": {"Vzz_1e21_V_per_m2": -0.9, "asymmetry": 0.0, "isotope": "139La", "quadrupole_coupling_size_MHz": 4.46, "highest_NQR_line_MHz": 0.956}, "Pd": {"Vzz_1e21_V_per_m2": 1.24, "asymmetry": 0.0, "isotope": "105Pd", "quadrupole_coupling_size_MHz": 19.8, "highest_NQR_line_MHz": 5.95}, "In": {"Vzz_1e21_V_per_m2": -11.3, "asymmetry": 0.0, "Vzz_axis": "along c", "isotope": "115In", "quadrupole_coupling_size_MHz": 210, "highest_NQR_line_MHz": 35.0}}}, "structure": {"cell": {"a": 3.705, "c": 8.084}, "sites": [["La", "2g", 0, 0, 0.2212], ["Pd", "1c", 0.5, 0.5, 0], ["In", "1d", 0.5, 0.5, 0.5]], "relaxed_in": "r²SCAN", "starting_structure": "a calculated one from the Alexandria database"}, "ground_state": {"method": "r²SCAN", "program": "our DFT code", "energy_above_hull_meV_per_atom": 68, "magnetic_order": "none"}, "notes_on_the_results": {"notes": ["By Löwdin's projections, In's p orbital along the axis of Vzz holds 0.85 electrons, and the two across it 0.68 each on average. These counts move charge from anions to cations, so they compare only between sites with like neighbours, and to about 0.03 electron. In our tests an imbalance of under 0.2 electron followed the gradient poorly.", "At La and Pd, a coarser mesh of k-points may change the gradient by up to a quarter, or by 0.04 × 10²¹ V/m² where it is small."]}, "run_times": {"this_property": ["Our DFT code, r²SCAN single point with electric field gradients (4 atoms, 8,820 k-points): 17 s on 16 vCPUs (AMD EPYC).", "Our DFT code, r²SCAN single point with electric field gradients (4 atoms, 3,388 k-points): 27 s on 4 vCPUs (AMD EPYC).", "Our DFT code, r²SCAN single point (4 atoms, 1,960 k-points): 23 s on 4 vCPUs (AMD EPYC).", "Together these used 7.9 vCPU-minutes."]}}